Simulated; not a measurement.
{"formula": "YBiO4", "space_group": "C2/c", "property": "vacancy", "of": {"defect": "Y vacancy", "charge": 0}, "method": {"name": "r²SCAN supercell, relaxed in a fixed cell", "program": "dft", "known_error": "In 25 pure metals the vacancy's energy was 0.3 eV from the measured one on average and up to 1.1 eV off, and five vacancies other than O's in compounds with a gap were 0.2 to 1.1 eV too low; no alloy or metallic compound was checked, and of magnetic compounds only two oxides, whose O vacancies were 0.3 and 0.9 eV too high."}, "notes": ["It is in a supercell of 60 atoms that repeats every 10.0 Å.", "In the compound the chemical potential of Y is at most its element's, and wherever it is lower, the vacancy costs less by as much.", "Only the neutral defect was calculated, though in a crystal with a gap a charged one may cost less.", "The values leave out spin–orbit coupling.", "The remaining notes are on the crystal's structure and ground state.", "The gap in r²SCAN is typically 20 to 30% too narrow, by our tests."], "values": {"formation_energy_with_its_atom_put_in_its_element_eV": 14.18, "the_same_with_no_atom_moved_eV": 16.88, "element_as": "hcp Y (space group P6_3/mmc, ferromagnetic in r²SCAN, unlike the real metal; the moments lower that metal by about 40 meV per Y atom)", "change_of_net_moment_muB": 1.0}, "structure": {"cell": {"a": 7.217, "b": 11.112, "c": 5.237, "beta": 131.08}, "sites": [["Y", "4e", 0, 0.1353, 0.25], ["Bi", "4e", 0, 0.6034, 0.25], ["O", "8f", 0.1755, 0.2822, 0.6691], ["O", "8f", 0.2466, 0.4721, 0.2342]], "relaxed_in": "r²SCAN", "starting_structure": "a calculated one from the Open Quantum Materials Database"}, "ground_state": {"method": "r²SCAN", "program": "dft", "energy_above_hull_meV_per_atom": 0, "magnetic_order": "none"}, "notes_on_the_results": {"notes": ["Relaxing moves the nearest atoms: 8 O by between 0.48 Å inwards and 0.36 Å outwards. That counts only the distance from the site, and the whole move is up to 1.38 Å. The distances that shorten by 0.4 Å or more, to under 3.6 Å, are 1 O–O from 2.82 to 1.29 Å, 1 Bi–O from 3.05 to 2.29 Å, 1 Bi–O from 3.05 to 2.53 Å, 1 O–Y from 4.12 to 3.48 Å, 1 Bi–O from 4.30 to 3.06 Å, 1 Bi–O from 3.94 to 3.53 Å and 4 more, which may include new bonds.", "The crystal's gap in r²SCAN is 1.23 eV, and the vacancy leaves no level deep in it, and no free electrons or holes.", "One O lies 6.0 Å away, about as far as the supercell reaches, yet its bond to one Y, which is 5.5 Å from the defect, goes from 2.36 to 2.51 Å. So the distortion may be that of the defect and its copies together, and a lone one's may differ. A learned potential (PET-OMat) gave DFT its first guess. It also pushed the atoms around this vacancy to look for other minima, and the lowest that it reached in that way led DFT to the form that counts. Such a search can miss a still lower one. Eight further starting structures for DFT had a new bond between two of the vacancy's anions, or one anion moved into the empty site. Those gave no clearly lower form. Also relaxed: the same site from a starting structure with an anion in the empty site, 0.08 eV higher (its largest move is O's 1.96 Å, its shortest new contact is O–O at 1.40 Å and its highest filled level lies about 0.3 eV above the valence band); the same site from a starting structure with bonded anions, 0.36 eV higher (its largest move is O's 1.69 Å, its shortest new contact is O–O at 1.30 Å and its highest filled level lies about 0.3 eV above the valence band); the same site from a starting structure with an anion in the empty site, 0.41 eV higher (its largest move is O's 1.75 Å, its shortest new contact is O–O at 1.39 Å and its highest filled level lies about 0.4 eV above the valence band); the same site from a starting structure with an anion in the empty site, 0.52 eV higher; the same site from a starting structure with bonded anions, 0.77 eV higher; the same site from a starting structure with an anion in the empty site, 0.79 eV higher; the same site from the undistorted crystal, 1.50 eV higher."]}, "run_times": {"this_property": ["The learned potential PET-OMat, relaxations of a supercell with a vacancy (59 atoms, 1 defect position): 72 s on 16 vCPUs (AMD EPYC).", "r²SCAN relaxation in a fixed cell, 21 runs (2×2×2 k-mesh): from 24 s (59 atoms, 8 steps) to 2.3 min (59 atoms, spin-polarised, 12 steps) on 16 vCPUs, summing to 22 min.", "r²SCAN single point, 24 runs (59 atoms, spin-polarised): from 14 s (2×2×2 k-mesh) to 2.8 min (24 k-points) on 16 vCPUs, summing to 14 min.", "r²SCAN single point, 2 runs (12 atoms): 12 s (40 k-points) and 18 s (120 k-points) on 4 vCPUs (Intel Xeon).", "Together these used 10 vCPU-hours.", "Its runs, timed or not, include those on the perfect crystal, but not any shared ones behind its element's energy."]}}